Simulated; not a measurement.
{"formula": "CsNiThSe3", "space_group": "P-1", "property": "refractive index and optical absorption", "method": {"name": "r²SCAN+rVV10 by independent particles, moved to HSE06's gap, without excitons, local fields, phonons or spin–orbit coupling", "program": "dft", "known_error": "We have no test on magnets, and in our tests on 54 other crystals with direct gaps over 1.2 eV, it missed the refractive index measured below the gap by 3% on average."}, "notes": ["HSE06 can open a false gap in a magnetic chalcogenide, pnictide or intermetallic compound of V, Cr, Fe, Co or Ni that is really a metal, or make a real gap far too wide: in one of our tests three times the measured one.", "The onsets share the error of HSE06's gap. In our tests on 44 magnetic insulators of 3d metals, HSE06 missed the measured gap, mostly an edge of absorption, by 0.7 eV on average, and was usually too wide.", "The remaining notes are on the crystal's structure and ground state.", "r²SCAN's large moments can open a gap in a chalcogenide or pnictide of Fe, Co or Ni that is really a metal, as FeSe is, though a real gap may also be over twice as wide.", "r²SCAN+rVV10 can choose the wrong magnetic order, or give one to a crystal that really has none."], "caution": "Some of these results are doubtful; see the notes after them.", "values": {"refractive_index_at_long_wavelengths": 2.43, "electronic_permittivity": 5.92, "refractive_index_at_589_nm": 2.3, "refractive_index_at_589_nm_by_polarisation": {"at 39° from a": 1.92, "at 33° from b": 2.29, "at 52° from a": 2.7}, "birefringence_at_long_wavelengths": 0.437, "birefringence_at_589_nm": 0.789, "abbe_number": null, "onset_of_direct_absorption_at_1_per_μm_eV": 1.83, "onset_above_band_gap_eV": 0.0, "onset_of_direct_absorption_at_10_per_μm_eV": 1.88, "direct_absorption_at_589_nm_per_μm": 9.6, "efficiency_of_an_ideal_solar_cell_0.5_μm_thick_by_direct_absorption_percent": 26.0}, "structure": {"cell": {"a": 4.176, "b": 9.775, "c": 9.903, "alpha": 68.09, "beta": 89.89, "gamma": 89.2}, "sites": [["Cs", "2i", 0.239, 0.2867, 0.2476], ["Ni", "2i", 0.1935, 0.4234, 0.5854], ["Th", "2i", 0.2549, 0.811, 0.1676], ["Se", "2i", 0.2406, 0.3841, 0.8493], ["Se", "2i", 0.2514, 0.9712, 0.8439], ["Se", "2i", 0.2826, 0.6854, 0.4741]], "relaxed_in": "r²SCAN+rVV10", "starting_structure": "a calculated one from the Alexandria database"}, "ground_state": {"method": "r²SCAN+rVV10", "program": "dft", "energy_above_hull_meV_per_atom": 48, "magnetic_order": "antiferromagnetic"}, "notes_on_the_results": {"notes": ["Every transition is moved up by 1.04 eV, which makes the least direct gap 1.83 eV, as in HSE06. That is also its band gap.", "The transition across r²SCAN+rVV10's least direct gap is weak: its Kane energy 2|p|²/m is 0.10 eV, as a mean over polarisations. The first transition at that point whose mean Kane energy is 1 eV or more lies 2.99 eV higher. But absorption is strong just above that gap, so the transition across the least direct gap doesn't describe the edge.", "Some polarisation reaches 1 per μm at 1.83 eV, and at 2.61 eV all of them do, a spread of 0.78 eV. The first polarisation lies at 36° from a and the last at 31° from b, 83° apart.", "Up to 9 eV, the mean ε₂, smoothed by 0.1 eV, has peaks of 3.6 at 2.0 eV, 5.7 at 4.8 eV and 6.7 at 8.3 eV.", "Light of 589 nm lies above the direct gap, so the index there is the real part of a complex one, which we haven't tested and which can change fast with the wavelength. The mean index doesn't rise from 656 nm to 486, where it is 3.19 and 2.47, so it has no Abbe number.", "The mean indices, the absorption, its onsets and the efficiency are from n and k averaged over the three principal polarisations, whose permittivities are the eigenvalues of the complex tensor. The electronic permittivity is the mean of those eigenvalues in the static limit, and so needn't be the mean index squared. At 589 nm the three polarisations have indices of 1.92, 2.29 and 2.70, and coefficients 4πk/λ of 25, 0.41 and 3.1 per μm. The onsets that are given for single polarisations are for linear ones, which needn't be these. Where the polarisations differ much, a real film or powder can be far from their mean, depending on its grains' size and orientation.", "Sunlight (AM1.5G) offers 18.8 mA/cm² above the band gap of 1.83 eV, of which a film 500 nm thick on a mirror, with no reflection at its front, absorbs 18.5. With only the radiative loss of a perfect absorber with that gap, a film's efficiency would be 26.0%. That is as uncertain as the absorption near the edge.", "The shift exceeds the gap that it corrects, so the strength of the absorption near the edge is uncertain. Where that absorption is strong, the index is uncertain too, even at long wavelengths. In a magnet one shift for all transitions is crude, and those within an ion's own shell, which colour many such crystals, are missing.", "The remaining notes are on the crystal's structure and ground state.", "The crystal's relaxation began in space group P2_1/m with 12 atoms in the primitive cell, and didn't keep that symmetry."]}, "run_times": {"this_property": ["HSE06 single point with band energies (24 atoms, 12 k-points, bands at 10 k-points, spin-polarised): 2.6 min on 32 vCPUs (Intel Xeon).", "r²SCAN+rVV10 single point with independent-particle optics (24 atoms, 60 k-points, 372 bands, k·p interpolation between the k-points, spin-polarised): 8.6 min on 16 vCPUs (Intel Xeon).", "r²SCAN+rVV10 single point with independent-particle optics (24 atoms, 60 k-points, 1 k-point for the optics, 107 empty bands, spin-polarised): 2.6 min on 16 vCPUs (Intel Xeon).", "Together these used 4.4 vCPU-hours."]}}